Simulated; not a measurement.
{"formula": "Ba2FeTe3", "space_group": "Pnma", "property": "electric field gradients and quadrupole couplings", "method": {"name": "r²SCAN+rVV10", "program": "dft", "known_error": "In our tests on 74 crystals, none a known magnet or with a U, 83 quadrupole couplings lay typically 10% from the measured ones, but small ones can be far off, and in four salts with nearly degenerate d orbitals Fe's Mössbauer splittings were mostly 1.6 to 3 times too large."}, "notes": ["The gradients are for atoms at rest. Vzz is the tensor's principal value of largest size. A coupling is the size of eQVzz/h, for the isotope's tabulated quadrupole moment Q (Stone, IAEA, INDC(NDS)-0833, 2021). A site's number counts its element's sites in the structure's order.", "Spin–orbit coupling is left out, which can move the gradients at and beside Te. In our tests it moved some heavy elements' by next to nothing, and Bi's in Bi₂Se₃ by over half.", "The gradients are those of the magnetic state, whose order, uneven filling of the orbitals or slight distortion can give a site a gradient or an asymmetry that the structure's symmetry forbids. Where it makes a site's atoms differ, the largest is given. An NQR line leaves out the hyperfine field of that order, which would split it.", "The remaining notes are on the crystal's structure and ground state.", "r²SCAN's large moments can open a gap in a chalcogenide or pnictide of Fe, Co or Ni that is really a metal, as FeSe is, though a real gap may also be over twice as wide.", "r²SCAN+rVV10 can choose the wrong magnetic order, or give one to a crystal that really has none."], "structure": {"cell": {"a": 9.506, "b": 4.733, "c": 18.9}, "sites": [["Ba", "4c", 0.0922, 0.25, 0.2079], ["Ba", "4c", 0.2586, 0.25, 0.9545], ["Fe", "4c", 0.1317, 0.25, 0.6358], ["Te", "4c", 0.1756, 0.25, 0.7745], ["Te", "4c", 0.3737, 0.25, 0.5675], ["Te", "4c", 0.4925, 0.25, 0.1056]], "relaxed_in": "r²SCAN+rVV10", "starting_structure": "a calculated one from the Open Quantum Materials Database"}, "values": {"sites": {"Ba1": {"Vzz_1e21_V_per_m2": -4.57, "asymmetry": 0.23, "Vzz_axis": "along b", "isotope": "137Ba", "quadrupole_coupling_size_MHz": 26.1, "highest_NQR_line_MHz": 13.2}, "Ba2": {"Vzz_1e21_V_per_m2": -3.94, "asymmetry": 0.34, "Vzz_axis": "at 43° to its shortest bond (to Te)", "isotope": "137Ba", "quadrupole_coupling_size_MHz": 22.5, "highest_NQR_line_MHz": 11.5}, "Fe": {"Vzz_1e21_V_per_m2": -13.3, "asymmetry": 0.28}, "Te1": {"Vzz_1e21_V_per_m2": 9.91, "asymmetry": 0.39}, "Te2": {"Vzz_1e21_V_per_m2": 10.5, "asymmetry": 0.07}, "Te3": {"Vzz_1e21_V_per_m2": 12.1, "asymmetry": 0.74}}}, "ground_state": {"method": "r²SCAN+rVV10", "program": "dft", "energy_above_hull_meV_per_atom": 46, "magnetic_order": "antiferromagnetic"}, "run_times": {"this_property": ["r²SCAN+rVV10 single point with electric field gradients (48 atoms, 24 k-points, spin-polarised): 5.3 min on 16 vCPUs (Intel Xeon)."]}}